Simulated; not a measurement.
{"formula": "K2SnTe3", "space_group": "Cmce", "property": "relaxed structure and formation energy", "method": {"name": "r²SCAN+rVV10", "program": "dft", "known_error": "On compounds with a large volume per atom in our tests, it missed measured formation enthalpies by 0.06 eV per atom and volumes by 1.7% on average. Its competing phases and elements may have used any of our builds. Put on one zero, their energies agreed within 0.13 meV per atom in nine of ten, but about one magnetic run in fifty ended in another state."}, "notes": ["A learned potential took the relaxation's first steps, and DFT finished it. No distortion of lower symmetry was looked for, except any that an order of spins or orbitals brings, so the crystal may be unstable against one.", "The values with spin–orbit coupling rest on a further run, with no atom moved. All the others leave it out.", "The hull is built from a list of measured and predicted phases of these elements, in the same method. Most of those were relaxed by a learned potential and then loosely by DFT, which in a few left the potential's cell as it was.", "A label such as K1 counts that element's sites, in the structure's order.", "The formation energy is relative to bcc K, grey Sn and trigonal Te.", "The gap in r²SCAN+rVV10 is typically 20 to 30% too narrow, by our tests.", "With spin–orbit coupling a gap in r²SCAN+rVV10 is usually too narrow, so it needn't be nearer the real one than the gap without."], "caution": "Some of these results are doubtful; see the notes after them.", "values": {"formation_energy_eV_per_atom": -0.839, "energy_above_hull_meV_per_atom": 0, "cohesive_energy_eV_per_atom": 2.98, "band_gap_eV": 1.2, "gap_is_direct": false, "least_direct_gap_eV": 1.21, "density_g_per_cm3": 4.49, "volume_Å3_per_atom": 35.72, "magnetic_order": "none", "formation_energy_with_spin_orbit_eV_per_atom": -0.835, "band_gap_with_spin_orbit_eV": 1.05, "least_direct_gap_with_spin_orbit_eV": 1.05, "dimensions_of_bonding": 3, "is_polar": false, "nearest_neighbours_Å": {"Sn–Te": 2.74, "K–Te": 3.51}, "neighbours": {"K1": "8 Te (2 at 3.56, 2 at 3.57 and 4 at 3.67 Å) and 2 K at 3.57 and 3.60 Å", "K2": "6 Te (2 at 3.51, 2 at 3.68 and 2 at 3.69 Å) and 1 K at 3.60 Å", "Sn": "4 Te (2 at 2.74 and 2 at 2.84 Å) [SnTe₄ tetrahedron, angles 93 to 113°]", "Te1": "2 Sn at 2.84 Å (87° apart) and 4 K at 3.67 Å", "Te2": "1 Sn at 2.74 Å and 5 K at 3.51 to 3.69 Å"}, "shortest_distances_of_other_pairs_Å": {"Sn–Sn": 3.92}, "lowest_mixture_of_other_formulas": [{"formula": "K4Sn3Te8", "space_group": "Ccce", "share_of_atoms": 0.455, "formation_energy_eV_per_atom": -0.713, "structure_is_by_analogy": true}, {"formula": "K3SnTe3", "space_group": "P2_1/c", "share_of_atoms": 0.424, "formation_energy_eV_per_atom": -0.986, "structure_is_from": "the Materials Project"}, {"formula": "K2SnTe5", "space_group": "I4/mcm", "share_of_atoms": 0.121, "formation_energy_eV_per_atom": -0.649, "structure_is_from": "the Materials Project"}], "energy_above_that_mixture_meV_per_atom": -18}, "measured": ["Measured at 170 K: a = 23.151 Å, b = 8.628 Å and c = 8.654 Å (Evenson and Dorhout, Zeitschrift für Kristallographie - New Crystal Structures 215, 318, 2000; COD 8101316). The relaxed volume is 0.8% smaller. In the measured cell, the relaxed fractional coordinates put every atom within 0.03 Å of its measured place.", "Measured: volume 36.01 Å³/atom (170 K, diffraction)."], "structure": {"cell": {"a": 23.043, "b": 8.608, "c": 8.645}, "sites": [["K", "8d", 0.0775, 0, 0], ["K", "8d", 0.2338, 0, 0], ["Sn", "8d", 0.415, 0, 0], ["Te", "8f", 0, 0.1689, 0.3308], ["Te", "16g", 0.1506, 0.1877, 0.6875]], "relaxed_in": "r²SCAN+rVV10", "before_relaxation": {"source": "a measured one from the Crystallography Open Database", "space_group": "Cmce", "cell": {"a": 23.151, "b": 8.628, "c": 8.654}, "sites": [["K", "8d", 0.0774, 0, 0], ["K", "8d", 0.2342, 0, 0], ["Sn", "8d", 0.4152, 0, 0], ["Te", "8f", 0, 0.167, 0.3328], ["Te", "16g", 0.15, 0.1869, 0.687]]}}, "notes_on_the_results": {"notes": ["Through its 4 Te, Sn shares an edge with 1 Sn. That count leaves out K.", "An estimate puts this formula's other structure higher. It rests on a stored DFT result in the DFT code's r²SCAN, shifted by a fit to the scale of the DFT code's r²SCAN+rVV10. Only the shift depends on a structure that a learned potential relaxed. The nearest is in space group P-1, and is estimated to lie about 25 meV per atom higher.", "The relaxed crystal is itself among the listed phases, one from the Materials Project, and the Materials Project or the COD lists a sample in its space group.", "No moments survive from a start with parallel spins.", "The band gap is indirect, from a point near k = (1, 0.11, 0.12) to the zone-boundary point k = (1, 0, 0). At their nearest, the two edges' k-points lie 0.12 Å⁻¹ apart. The least direct gap lies at the zone-boundary point k = (1, 0, 0). Here k is in the reciprocal axes of the conventional cell.", "Its band edges weren't searched for again with spin–orbit coupling, so its gap with that may be too wide."]}, "run_times": {"relaxation_and_ground_state": ["r²SCAN+rVV10 single point, 2 runs (24 atoms, 15 k-points): 21 s and 2.7 min (spin-polarised) on 4 vCPUs (AMD EPYC).", "r²SCAN+rVV10 relaxation (24 atoms, 15 k-points, 6 steps): 53 s on 4 vCPUs (Intel Xeon 6975P-C).", "r²SCAN+rVV10 relaxation (24 atoms, 75 k-points, 2 steps): 3 s on one H100 GPU.", "r²SCAN+rVV10 single point with band energies, 4 runs (24 atoms, 15 k-points): from 24 s (bands at 29 k-points) to 96 s (bands at 14 k-points) on 4 vCPUs, summing to 3.6 min.", "r²SCAN+rVV10+SOC single point with band energies (24 atoms, 15 k-points, bands at 12 k-points): 37 s on 16 vCPUs (AMD EPYC).", "Together these used 40 vCPU-minutes and 3 s of an H100."]}}